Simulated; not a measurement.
{"formula": "FeCoGa2", "space_group": "P4/mmm", "property": "magnetocrystalline anisotropy and orbital moments", "method": {"name": "r²SCAN with spin–orbit coupling, in the projected form, by second variation, summed by tetrahedra", "program": "dft", "known_error": "On 20 ferromagnetic metals in our tests, given their measured structures and orders, it had the measured easy direction for 16 and the anisotropy constant within a factor of two for 10, but another order can reverse its sign. r²SCAN has no unique form for spins that can tilt. On 60 random magnets with small cells, in the DFT code but with smearing, older PAW data and coarser k-meshes, the spin–orbit part in its multicollinear form, which we trust less, differed from the projected form's by a median of 21%, and had the other sign for 6. In the projected form, second variation came within 10% of self-consistent runs for 56 of the 58 of those that had both."}, "notes": ["In the calculated order, spins are opposed in all of the Co–Co pairs at 2.79 Å and in all of the Fe–Fe pairs at 2.79 Å. The real crystal's pattern can be another.", "The anisotropy is for 0 K, and includes the dipolar energy. We haven't tested the orbital moments against measurements.", "The remaining notes are on the crystal's structure and ground state.", "r²SCAN puts the magnetic metals Cr, Fe and Co too low in energy beside many of their compounds, so one that has been made can seem unstable, most of all where that element is among its competing phases.", "r²SCAN can give a metal moments that are too large, or that the real one lacks, and can choose the wrong order."], "caution": "The crystal's structure or ground state is in some doubt; see the notes after the results.", "values": {"anisotropy_constant_MJ_per_m3": 0.35, "anisotropy_energy_meV_per_magnetic_atom": 0.054, "easy_axis": "c", "direction_is_clear_of_the_k_point_error": true, "orbital_moments_μB": {"spins along c": {"Fe": 0.051, "Co": 0.044}, "spins along a": {"Fe": 0.05, "Co": 0.046}}}, "structure": {"cell": {"a": 2.786, "c": 6.301}, "sites": [["Fe", "1a", 0, 0, 0], ["Co", "1b", 0, 0, 0.5], ["Ga", "2h", 0.5, 0.5, 0.2623]], "relaxed_in": "r²SCAN", "starting_structure": "a calculated one from the Alexandria database"}, "ground_state": {"method": "r²SCAN", "program": "dft", "energy_above_hull_meV_per_atom": 93, "magnetic_order": "antiferromagnetic", "kind_of_order_is_decided_in_this_method": false}, "notes_on_the_results": {"notes": ["Spin–orbit coupling is added to the collinear state by second variation. In r²SCAN the spin moments within atomic spheres are Fe ±2.37, Co ±0.90 μB. The magnetic atoms are taken to be those of Fe and Co.", "The easy axis is c. Spins at right angles to it, along a, cost 0.054 meV per magnetic atom more, so K = 0.353 MJ/m³, to within about 0.014 from the k-points and how they are summed.", "In meV per magnetic atom, the energy along a less that along c is made of +0.0343 from spin–orbit coupling in second variation with smearing, +0.0008 from removing the smearing and +0.0187 from the dipolar fields between the atoms (without a sample's shape). Half the change in each element's spin–orbit energy is Fe +0.0060, Co +0.0538, Ga −0.0248. That splits what two elements cause together equally between them, and would add up to the first part if second order were exact.", "Orbital moments are means over a site's atoms, projected on orthogonalised (Löwdin) atomic orbitals, in second variation, and positive where parallel to the atom's spin.", "The dipolar part is summed over the spin density of the run without spin–orbit coupling. It leaves out each atom's field on itself, taking an atom to be all the points that lie nearest to it. With touching spheres as the atoms, it would be +0.0169 meV per magnetic atom, in place of +0.0187.", "In its projected form, r²SCAN sees the spin density only along the direction that is being tested, so a tilt of the spins away from that direction has no exchange field.", "The finest k-mesh has 3,456 points. The directions' energies are summed on it by tetrahedra, which have no smearing but converge more slowly with the k-mesh. The density, the spin and orbital moments and the elements' shares have a Gaussian smearing of 0.1 eV. The PAW data and the cutoff, of 561 eV, are the defaults of the DFT code.", "The remaining notes are on the crystal's structure and ground state.", "Learned potentials relaxed some other structures of this formula and put them higher, and DFT didn't calculate them, so one may still be lower.", "The magnetic order is undecided, since the lowest states are too close to rank with confidence.", "Against the structure on which the magnetic orders were first compared, the lowest one's relaxation strains the crystal by up to 3.3% and shifts atoms by up to 0.05 Å."]}, "run_times": {"this_property": ["r²SCAN single point (8 atoms, 432 k-points, spin-polarised): 21 s on 4 vCPUs (Intel Xeon).", "NumPy and SciPy, dipolar sum over the spin density: 4 s on 4 vCPUs (Intel Xeon).", "r²SCAN single point with force-theorem magnetic anisotropy, continued from the converged state (8 atoms, 432 k-points, 3,456-point k-mesh for the non-self-consistent bands, spin-polarised): 2.9 min on 4 vCPUs (Intel Xeon).", "Together these used 13 vCPU-minutes."]}}